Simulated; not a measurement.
{"formula": "C5H9N3O2", "space_group": "P2_1/c", "property": "orbital make-up of the electronic states", "method": {"name": "r²SCAN+rVV10, with Löwdin's projections of the states", "program": "our DFT code", "known_error": "In our tests on 61 crystals, our DFT code and VASP agreed within 0.05 eV on a centre and 1 point on a share nine times in ten, but another choice of orbitals often changes a share by 10 to 60% of itself, and typically moves a centre by 0.1 eV, or by 0.3 for an early metal's d and 0.7 for a metal's p."}, "notes": ["Our DFT code projects the states on free atoms' orbitals, made orthogonal by Löwdin's method, and our own script averages over energy, so counts and shares are approximate.", "A shell's centre is the mean energy of the middle 80% of its filled states, over all its element's atoms, and its marks are the means around their 10% and 90% points. Its count includes its share of the bonds, so a formally empty shell has one too.", "Energies are from the valence-band top, and states are counted down to −12 eV. A shell may have gaps between its marks, so its centre is a mean and needn't be a level. Weight in a distant band can pull a mark far out, and the centre too.", "The shares of the highest filled and the lowest empty state are means over any states that are degenerate with them. Those within 0.3 eV can differ, since a flatter band nearby can outweigh that state.", "The rest of the states lies in shells that aren't named, such as most elements' outer s, or in no orbital, as between the atoms.", "The remaining notes are on the crystal's structure and ground state.", "In a crystal of molecules, the gap in r²SCAN+rVV10 was typically 35 to 45% narrower than by G₀W₀ in our tests."], "caution": "Some of these results are doubtful; see the notes after them.", "structure": {"cell": {"a": 7.269, "b": 7.69, "c": 11.648, "beta": 93.97}, "sites": [["C", "4e", 0.156, 0.0903, 0.4326], ["C", "4e", 0.2198, 0.7055, 0.8564], ["C", "4e", 0.2221, 0.1394, 0.0419], ["C", "4e", 0.3329, 0.5903, 0.0489], ["C", "4e", 0.3264, 0.0834, 0.7258], ["H", "4e", 0.0762, 0.7236, 0.8261], ["H", "4e", 0.128, 0.0846, 0.9746], ["H", "4e", 0.2745, 0.6757, 0.3962], ["H", "4e", 0.191, 0.0515, 0.7553], ["H", "4e", 0.1858, 0.0903, 0.1252], ["H", "4e", 0.2985, 0.673, 0.7828], ["H", "4e", 0.3639, 0.1038, 0.0263], ["H", "4e", 0.3666, 0.2137, 0.7535], ["H", "4e", 0.43, 0.5072, 0.2617], ["O", "4e", 0.0647, 0.1473, 0.349], ["O", "4e", 0.411, 0.7207, 0.0873], ["N", "4e", 0.1976, 0.1734, 0.536], ["N", "4e", 0.2359, 0.572, 0.9434], ["N", "4e", 0.3254, 0.0693, 0.6017]], "relaxed_in": "r²SCAN+rVV10", "starting_structure": "a measured one from the Crystallography Open Database"}, "values": {"filled_shells": {"C 2p": {"electrons_per_atom": 2.6, "centre_eV": -5.61, "lower_mark_eV": -8.9, "upper_mark_eV": -3.8}, "H 1s": {"electrons_per_atom": 0.6, "centre_eV": -5.23, "lower_mark_eV": -8.3, "upper_mark_eV": -2.8}, "O 2p": {"electrons_per_atom": 4.7, "centre_eV": -3.24, "lower_mark_eV": -6.3, "upper_mark_eV": -0.9}, "N 2p": {"electrons_per_atom": 3.1, "centre_eV": -5.3, "lower_mark_eV": -10.4, "upper_mark_eV": -0.4}}, "shares_within_0.3_eV_of_the_valence_band_top_percent": {"N 2p": 58, "O 2p": 25, "H 1s": 7, "C 2p": 6, "the rest": 4}, "shares_within_0.3_eV_of_the_conduction_band_bottom_percent": {"C 2p": 44, "O 2p": 19, "N 2p": 14, "H 1s": 9, "the rest": 14}, "shares_of_the_highest_filled_state_percent": {"N 2p": 61, "O 2p": 23, "H 1s": 7, "C 2p": 6, "the rest": 4}, "shares_of_the_lowest_empty_state_percent": {"C 2p": 34, "H 1s": 18, "O 2p": 16, "N 2p": 9, "the rest": 24}}, "ground_state": {"method": "r²SCAN+rVV10", "program": "our DFT code", "energy_above_hull_meV_per_atom": 194, "magnetic_order": "none"}, "notes_on_the_results": {"notes": ["What a shell has below the lowest energy that is counted, as in the 2s bands of N, O and F, is left out, so its count can be short. That limit may run through a band here, so the marks and centres of N 2p may depend on it.", "The remaining notes are on the crystal's structure and ground state.", "Its volume ends 9% smaller than in the measured structure from which it began. The calculation leaves out thermal and zero-point expansion.", "Learned potentials relaxed some other structures of this formula and put them higher, and DFT didn't calculate them, so one may still be lower."]}, "run_times": {"this_property": ["Our DFT code, r²SCAN+rVV10 single point with density of states (76 atoms, 48 k-points, 320-point k-mesh for the density of states): 3.0 min on 16 vCPUs (Intel Xeon)."]}}